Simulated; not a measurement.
{"formula": "ScPd2Sn", "space_group": "Fm-3m", "property": "vacancy", "of": {"defect": "Sc vacancy", "charge": 0}, "method": {"name": "r²SCAN supercell, relaxed in a fixed cell", "program": "dft", "known_error": "In 25 pure metals the vacancy's energy was 0.3 eV from the measured one on average and up to 1.1 eV off; no alloy or metallic compound was checked, and of magnetic compounds only two oxides, whose O vacancies were 0.3 and 0.9 eV too high."}, "notes": ["It is in a supercell of 64 atoms that repeats every 11.3 Å.", "In the compound the chemical potential of Sc is at most its element's, and wherever it is lower, the vacancy costs less by as much.", "The values leave out spin–orbit coupling."], "structure": {"cell": {"a": 6.539}, "sites": [["Sc", "4a", 0, 0, 0], ["Pd", "8c", 0.25, 0.25, 0.25], ["Sn", "4b", 0.5, 0.5, 0.5]], "relaxed_in": "r²SCAN", "starting_structure": "a measured one from the Crystallography Open Database"}, "values": {"formation_energy_with_its_atom_put_in_its_element_eV": 2.6, "the_same_with_no_atom_moved_eV": 3.0, "element_as": "hcp Sc (space group P6_3/mmc, ferromagnetic in r²SCAN, unlike the real metal; the moments lower that metal by about 40 meV per Sc atom)", "change_of_net_moment_muB": 0.0}, "ground_state": {"method": "r²SCAN", "program": "dft", "energy_above_hull_meV_per_atom": 0, "magnetic_order": "none"}, "notes_on_the_results": {"notes": ["Relaxing moves the nearest atoms: 8 Pd by between 0.97 Å inwards and 0.10 Å outwards; 6 Sn by 0.09 Å outwards. The distances that shorten by 0.4 Å or more, to under 3.6 Å, are 6 Pd–Pd from 4.62 to 3.05 Å.", "A learned potential (PET-OMat) gave DFT its first guess. It also pushed the atoms around this vacancy to look for other minima, and the lowest that it reached in that way led DFT to the form that counts. Such a search can miss a still lower one. Also relaxed: the same site from its first guess, 0.29 eV higher (its largest move is Sn's 0.08 Å). That comparison is only on the relaxation's coarser k-points."]}, "run_times": {"this_property": ["The learned potential PET-OMat, relaxations of a supercell with a vacancy (63 atoms, 1 defect position): 62 s on 16 vCPUs (AMD EPYC).", "r²SCAN relaxation in a fixed cell, 3 runs (3×3×3 k-mesh): from 18 s (63 atoms, 2 steps) to 53 s (63 atoms, 4 steps) on 16 vCPUs, summing to 1.9 min.", "r²SCAN single point, 6 runs (63 atoms): from 14 s (3×3×3 k-mesh) to 66 s (5×5×5 k-mesh) on 16 vCPUs (AMD EPYC), summing to 3.8 min.", "r²SCAN single point, 2 runs (4 atoms): 2 s (432 k-points) and 7 s (2,000 k-points) on 4 vCPUs (Intel Xeon).", "Together these used 1.8 vCPU-hours.", "Its runs, timed or not, include those on the perfect crystal, but not any shared ones behind its element's energy."]}}